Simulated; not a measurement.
{"property": "XPS core-level shifts at a defect", "host": "silicon", "formula": "Si", "space_group": "Fd-3m", "defect": "Ge on a site of Si next to an interstitial Cu", "symbol": "Ge_Si–Cu_i(+1)", "charge": 1, "series": ["Core-level shifts of Cu in silicon", "Core-level shifts of Ge in silicon", "Core-level shifts of the host's atoms around a guest on a site of Si next to an interstitial Cu in silicon"], "method": "Every value is calculated by DFT, and not measured, in the plane-wave PAW program VASP 6.6.1. The cell has 216 sites, on a lattice from r²SCAN in our DFT code, with one mean-value k-point, a cutoff of 410 eV, a finer grid for the density than usual and the PAW files Cu, Ge_d_GW and Si_GW. The start is the lowest state of this charge in an earlier search of many sites, shapes and spins, in r²SCAN and HSE06. Its relaxation is in the meta-GGA r²SCAN, as a closed shell. That state's bonds, charges and core levels are used to choose at most three atoms, within 5.5 Å of the defect. On that structure, r²SCAN, the screened hybrid HSE06 and the GGA PBEsol give each one's binding energy as the difference of two total energies (ΔSCF), without and with a whole core hole. Its electron leaves the cell, the valence electrons relax, and the atoms and the other core electrons are held. The hole has no spin, and there is no spin–orbit coupling. Such an energy holds a constant of the PAW file, so only its shift is given, from a reference in the same supercell. Our own code aligns each cell with the perfect one by its far atoms' core levels, and takes out the potential of a charged defect's images, as Kumagai and Oba's point charges (Phys. Rev. B 89, 195205) in the crystal's calculated static permittivity. The warm-ups start from neutral atoms' density, which in a charged cell draws a harmless warning from VASP's mixer (BRMIX).", "definitions": "A positive shift is to a higher binding energy. It's that between two peaks of one sample, with one Fermi level, in the limit of few defects. A defect that moves the Fermi level also moves all the peaks together, which isn't counted. A charged defect's own potential is counted, with no screening by free carriers or by a nearby defect of the other sign. The initial-state part is from the Kohn–Sham core level in the ground state, and the screening part is the rest, which is negative where the electrons screen the hole better than at the reference. The final state is the one that an SCF with a closed shell reached, and there are no satellites, widths or intensities. Few atoms lie beside a dilute defect, so a shift doesn't show that its peak could be seen. A small v is a vacancy.", "lab_check": "This method missed its lab check, whose mark was a mean miss of 25%. On 36 shifts of a host's atom with one or two known bonds changed, r²SCAN's mean miss was 0.63 eV, or 56% of the measured shifts' mean size (59% in HSE06 and 52% in PBEsol). Of the 34 that were measured at 0.3 eV or more, it gave 33 the right sign and 1 almost no shift, but it gave the smaller shift of Si–H in silicon the wrong sign. All are lines of O, C, Si, Ge or As, so no metal's line was checked, and none was measured at a lone defect in a bulk crystal. They are of the same bond at a surface, at an interface or in a film, where its strain, screening and charge differ. Our shift was too large in 13 of the 14 where our defect was charged (mostly O–H), and too small in 15 of the 22 where it was neutral. On 6 shifts between two forms of a guest, mostly in heavily doped or implanted samples, r²SCAN's mean miss was 2.55 eV (89%), with every sign right. Most of that miss is from two shifts in SiO₂ between forms of opposite charge, which it made about 2.5 times too large.", "known_error": "In our tests in r²SCAN, a cell about twice as large moved 35 shifts at 16 charged defects by a mean 0.02 eV (1.5% of their mean size) and at most 0.08, and 12 shifts at 6 neutral ones by a mean 0.04 eV (6%) and at most 0.15, at a deep defect in silicon. A cutoff of 600 eV with harder PAW files for the light elements moved 20 shifts by a mean 0.01 eV (0.7%). Like atoms' core levels in the perfect cells differ by up to 0.04 eV, and mostly by under 0.01, so a shift of under 0.1 eV means little. Searching 61 defects again, with three times the random moves, found a lower state at 7 of their 183 stable charges (4%).", "notes": ["With one k-point, atoms that should be alike beside a deep defect in silicon can differ in their places and shifts, and the most shifted of them is the one given. ", "In our tests on a few gas molecules, the frozen core of this PAW file for Si made Si 2p shifts about 10% larger than all-electron ΔSCF's in PySCF with bonds to F or Cl, and about 20% with bonds to O."], "lines": [{"line": "Cu 2p", "atom": "Cu1", "which": "the defect's own Cu", "neighbours_in_r²SCAN": "9 Si at 2.41 to 2.76 Å and 1 Ge at 2.78 Å", "against": "the line of Cu_i(+1) in the same crystal", "shift_eV": {"r²SCAN": -0.04, "HSE06": -0.03, "PBEsol": -0.04}, "agreement_between_methods": "The three methods agree that it's within 0.1 eV of zero. They span 0.01 eV.", "parts_in_r²SCAN_eV": {"initial_state": -0.06, "screening": 0.02}, "alignment_and_images_included_in_r²SCAN_eV": -0.01, "reference_sites_in_r²SCAN": [{"neighbours": "10 Si at 2.41 to 2.77 Å"}]}, {"line": "Ge 2p", "atom": "Ge2", "which": "the defect's own Ge", "neighbours_in_r²SCAN": "4 Si at 2.39 to 2.44 Å and 1 Cu at 2.78 Å", "against": "the line of Ge_Si(0) in the same crystal", "shift_eV": {"r²SCAN": 0.41, "HSE06": 0.43, "PBEsol": 0.39}, "agreement_between_methods": "The three methods agree on the sign. They span 0.04 eV, or 10% of their mean size.", "parts_in_r²SCAN_eV": {"initial_state": 0.44, "screening": -0.03}, "alignment_and_images_included_in_r²SCAN_eV": 0.24, "reference_sites_in_r²SCAN": [{"neighbours": "4 Si at 2.39 to 2.40 Å"}]}, {"line": "Si 2p", "atom": "Si8", "which": "the Si whose bonds the defect changes most, or one of several such, which is on or near a site of its own, 2.4 Å from the nearest part of the defect", "neighbours_in_r²SCAN": "3 Si at 2.35 to 2.39 Å, 1 Cu at 2.44 Å and 1 Ge at 2.44 Å", "against": "the line of Si in the perfect crystal", "shift_eV": {"r²SCAN": 0.52, "HSE06": 0.52, "PBEsol": 0.48}, "agreement_between_methods": "The three methods agree on the sign. They span 0.04 eV, or 8% of their mean size.", "parts_in_r²SCAN_eV": {"initial_state": 0.58, "screening": -0.06}, "alignment_and_images_included_in_r²SCAN_eV": 0.23, "reference_sites_in_r²SCAN": [{"neighbours": "4 Si at 2.36 Å"}]}], "structure_in_r²SCAN": {"shape": "One Cu lies between the sites, with 9 Si at 2.41 to 2.76 Å and 1 Ge at 2.78 Å. One Ge lies on a 4-fold site of Si, with 4 Si at 2.39 to 2.44 Å and 1 Cu at 2.78 Å. Those two atoms are 2.78 Å apart.", "largest_force_eV_per_Å": 0.02, "triplet_above_the_closed_shell_at_this_structure_and_k_point_eV": 0.9, "nearest_and_most_shifted_atoms": {"columns": "atom, x, y and z (Å from the defect's middle), and initial-state shift (eV; Cu 2p, Ge 2p and Si 2p) from its own site in the perfect crystal, or for one of the defect's own atoms from its reference", "rows": ["Cu1 -0.005 -0.004 1.389 -0.06", "Ge2 0.005 0.004 -1.389 +0.44", "Si3 -1.391 -1.392 -2.742 +0.33", "Si4 1.402 1.401 -2.744 +0.33", "Si5 -1.400 -1.400 2.775 +0.55", "Si6 1.405 1.404 2.770 +0.55", "Si7 1.422 -1.413 -0.006 +0.58", "Si8 -1.413 1.421 -0.006 +0.58", "Si9 0.002 0.002 4.113 +0.49", "Si10 -2.745 0.002 1.379 +0.48", "Si11 0.003 -2.745 1.378 +0.48", "Si12 0.004 2.752 1.377 +0.47", "Si13 2.753 0.003 1.377 +0.47", "Si14 2.734 0.003 -4.086 +0.21", "Si15 0.004 2.733 -4.086 +0.21", "Si16 0.003 -2.727 -4.085 +0.20"]}, "references": {"Cu_i(+1)": "One Cu lies between the sites, with 10 Si at 2.41 to 2.77 Å.", "Ge_Si(0)": "One Ge lies on a 4-fold site of Si, with 4 Si at 2.39 to 2.40 Å."}, "primitive_cell_Å": ["0.0000 2.7221 -2.7221", "-2.7221 -2.7221 0.0000", "0.0000 2.7221 2.7221"], "supercell_matrix": [[-3, -6, -3], [-3, 0, 3], [-3, 0, -3]], "nearest_image_Å": 16.3}, "run_times": ["r²SCAN relaxation in VASP, with core levels and a triplet's single point, 3 runs (216 to 217 atoms): 1,030 to 2,535 s each on 16 vCPUs (AMD EPYC, Intel Xeon).", "r²SCAN relaxation of the perfect cell in VASP, with core levels (216 atoms): 643 s on 16 vCPUs (AMD EPYC).", "r²SCAN single point in VASP, and its Bader charges in critic2 (216 atoms): 1,472 s on 16 vCPUs (AMD EPYC).", "r²SCAN single points without a core hole and with each, in VASP, from a semilocal warm-up, 4 runs (216 to 217 atoms): 648 to 2,816 s each on 16 vCPUs (AMD EPYC, Intel Xeon).", "HSE06 single point without a core hole, in VASP, from a semilocal warm-up, 4 runs (216 to 217 atoms): 1,165 to 4,621 s each on 16 vCPUs (AMD EPYC, Intel Xeon).", "HSE06 single point with a core hole, in VASP, from a semilocal warm-up, 6 runs (216 to 217 atoms): 1,073 to 2,852 s each on 16 vCPUs (AMD EPYC, Intel Xeon).", "PBEsol single points without a core hole and with each, in VASP, from a semilocal warm-up, 4 runs (216 to 217 atoms): 422 to 1,243 s each on 16 vCPUs (AMD EPYC, Intel Xeon).", "PBEsol single point without a core hole, in VASP, from a semilocal warm-up (216 atoms): 143 s on 16 vCPUs (Intel Xeon)."]}